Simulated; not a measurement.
{"material": "amorphous SiO₂/largely crystalline HfO₂ with an oxide layer of 50% Ca and 50% V", "family": "dipole layers between amorphous silica and largely crystalline hafnia", "design": {"dopant": "V", "codopant": "Ca", "share": 50}, "added_cations_1e14_per_cm2": {"Ca": 3.63, "V": 3.63}, "method": "Learned potentials made this structure. NEP89 quenched the two films, and PET-MAD relaxed them, and then, with every mass set to 25 u, melted the middle of the stack at 5000 K, held it at 3200 K for 4.5 ps, cooled it to 1400 K in 9 ps and then to 100 K, and relaxed it. r²SCAN at 500 eV (PAW, Γ point, dipole correction) then relaxed it for up to 12 steps, towards 0.12 eV/Å. Atoms tagged 0 stayed where the potentials put them, and those tagged 2 moved as one body. The undoped stacks' and crystalline oxides' values were calculated beforehand in the DFT code, with the same PAW files. A threshold shift is the vacuum step of a blank, which is the same stack with a layer of HfO₂, less this stack's.", "check_against_measurements": "This method missed its check: for six elements, differences between mean shifts were 0.32 V off, where 0.25 was allowed and predicting no change gives 0.44. That supports a large change's direction, and not its size. The other quantities are unchecked. No measured shift was compared for Ca. No measured shift was compared for V.", "limits": "There is no silicon channel, gate metal or fixed charge, and the layer was put at the interface by hand. The potentials have no explicit long-range electrostatics. PET-MAD's energies favour large dipoles more than r²SCAN's do, so it probably exaggerates differences between layers. The slab's free faces can set its gap. The melt's height is fixed by an assumed volume for each oxide, which the added thickness mostly repeats.", "note": "This is one small glass. Its step scatters from glass to glass by 0.6 to 1.2 V, depending on the layer, so only the mean of many is a prediction. A state's shares are as the DFT code divides it among the atoms, and another division would give other shares.", "zero_of_the_shifts": "The blank only adds HfO₂ to HfO₂, which should shift nothing, yet its vacuum step lies 0.26 ± 0.05 V from that of the stack with no layer, for an unknown cause. So the zero of these shifts is unsure by about that much, and those from the blank were mostly more negative than the measured ones.", "threshold_shift_of_all_cells_V": {"mean": -0.454, "standard_error": 0.074, "cells": 126, "mean_from_the_stack_with_no_layer": -0.197}, "r2SCAN": {"vacuum_step_hafnia_less_silica_eV": -1.341, "slab_gap_eV": 1.646, "highest_filled_state_shares": {"O": 0.94, "Si": 0.04, "Hf": 0.0, "V": 0.0, "Ca": 0.02}, "lowest_empty_state_shares": {"O": 0.23, "Si": 0.01, "Hf": 0.02, "V": 0.74, "Ca": 0.01}, "threshold_shift_V": 0.887, "largest_force_left_eV_per_angstrom": 0.059, "dopants": {"Ca": {"effective_coordination_number": 4.39, "oxygen_bond_angstrom": 2.315, "share_of_its_oxygens_on_Si": 0.62, "share_of_its_oxygens_on_Hf": 0.38}, "V": {"effective_coordination_number": 3.81, "oxygen_bond_angstrom": 1.73, "share_of_its_oxygens_on_Si": 0.12, "share_of_its_oxygens_on_Hf": 0.76}}, "Si_O_Si_bridges": 41, "oxygens_on_one_Si": 14, "O_O_bonds": 0}, "structure_from_the_learned_potentials": {"cell_angstrom": [10.5, 10.5, 30.0], "elements": "O O Si Si Si O O O Si O O Si O O Si O Si O Si Si O O O O O Si O Si O O O O Si O Si Si O O Si O O O O Si O O O O O O Si O O Si O O O O O O Si O Si O Si Si O O O Si Si O O O O O O O Hf O O Hf O Hf O Hf Hf O Hf O Hf Hf O O Hf O O O Hf O O O O O O Hf O O Hf O O Hf O O Hf O Hf O Hf O Hf Hf Hf O Hf O Hf O O O Hf O O O O O O O O O Hf O O Hf O O O V O Ca O V O O Ca Ca O O O O O V V O Ca O", "tags": "1110001110011001101110100001111000000010001001111010111100111110101110002211112111212211122112112221222112211121111121111221221112121211221111121111111111111111111111", "positions_angstrom": [[5.418, 9.578, 11.134], [9.869, 0.496, 10.94], [1.813, 7.213, 10.95], [5.177, 0.056, 7.11], [10.236, 8.836, 7.495], [8.065, 0.122, 8.809], [9.339, 2.867, 14.92], [3.637, 0.651, 10.508], [5.029, 1.513, 14.39], [1.141, 4.42, 7.889], [4.697, 5.555, 5.929], [1.766, 5.471, 13.446], [7.041, 3.698, 12.645], [2.021, 5.082, 5.524], [1.091, 3.98, 6.323], [3.408, 7.688, 10.766], [4.385, 9.101, 14.208], [6.965, 6.523, 7.072], [9.062, 9.96, 9.938], [4.553, 4.103, 9.448], [1.224, 6.532, 9.576], [5.476, 10.496, 8.672], [8.149, 6.748, 9.487], [4.266, 1.364, 6.71], [8.49, 2.088, 7.08], [3.159, 6.142, 6.055], [2.283, 10.496, 5.739], [5.226, 0.385, 10.23], [1.8, 5.884, 11.915], [1.516, 2.129, 10.521], [6.016, 7.144, 10.925], [9.384, 10.019, 6.699], [2.674, 8.983, 6.253], [4.204, 9.258, 6.83], [2.622, 1.268, 6.723], [8.585, 3.684, 6.736], [8.774, 4.814, 7.916], [2.877, 6.382, 7.642], [2.753, 1.66, 9.625], [6.706, 0.15, 6.503], [2.934, 7.616, 5.371], [1.292, 8.655, 7.084], [0.64, 5.9, 18.961], [8.154, 0.487, 7.23], [1.854, 2.555, 6.144], [8.189, 8.941, 10.857], [3.212, 4.945, 9.694], [6.128, 2.268, 15.315], [5.253, 4.001, 10.892], [9.471, 7.399, 7.303], [5.948, 2.861, 11.84], [7.084, 4.106, 6.145], [8.102, 6.566, 12.19], [0.033, 2.007, 11.199], [6.183, 1.579, 10.815], [4.769, 8.008, 13.045], [10.009, 3.853, 5.89], [5.543, 4.683, 8.292], [0.454, 4.49, 13.675], [0.97, 8.4, 11.502], [7.672, 7.377, 10.895], [1.366, 3.524, 15.898], [0.76, 7.759, 15.253], [2.164, 1.002, 8.282], [4.815, 8.116, 11.386], [2.068, 5.464, 8.705], [9.596, 3.176, 10.802], [3.893, 2.679, 9.053], [4.902, 2.235, 12.956], [8.352, 6.4, 7.935], [6.032, 5.204, 6.819], [10.206, 9.215, 9.076], [9.321, 3.22, 22.985], [1.816, 10.08, 22.366], [6.724, 1.807, 21.993], [7.864, 6.762, 19.515], [3.11, 7.967, 20.863], [0.098, 6.586, 16.163], [3.258, 8.481, 22.814], [8.917, 5.253, 17.366], [9.622, 1.58, 20.956], [2.358, 0.12, 15.929], [9.9, 8.564, 24.629], [5.882, 3.606, 21.887], [1.846, 1.486, 24.291], [3.027, 1.444, 22.628], [4.459, 6.807, 16.905], [4.932, 5.557, 21.802], [3.49, 4.011, 15.682], [4.075, 3.262, 22.78], [8.633, 1.301, 22.78], [0.444, 10.445, 20.75], [10.129, 3.308, 18.822], [6.757, 4.637, 23.525], [6.09, 10.106, 21.459], [3.624, 1.798, 15.247], [9.712, 6.914, 22.744], [7.159, 7.627, 24.556], [5.883, 6.501, 23.604], [4.658, 3.428, 17.49], [9.826, 10.056, 22.489], [1.451, 3.436, 22.491], [1.927, 8.532, 24.444], [3.915, 8.466, 18.181], [2.904, 9.787, 14.114], [0.572, 6.807, 24.204], [1.67, 6.696, 22.506], [1.821, 1.577, 20.808], [8.104, 8.954, 19.257], [4.714, 3.26, 20.133], [1.839, 4.911, 24.514], [6.358, 2.061, 17.255], [7.429, 3.2, 18.638], [5.359, 0.377, 17.631], [8.759, 1.629, 19.022], [0.301, 8.498, 20.356], [8.666, 5.124, 22.746], [6.448, 6.697, 17.265], [1.04, 3.509, 20.41], [3.023, 4.544, 13.844], [1.477, 6.944, 20.487], [2.97, 5.057, 22.805], [0.458, 3.269, 24.185], [2.441, 4.992, 20.781], [8.329, 8.424, 23.151], [9.842, 1.304, 24.473], [0.65, 5.026, 17.232], [9.935, 4.811, 21.013], [2.741, 5.538, 16.897], [7.326, 10.217, 23.149], [6.01, 6.825, 20.487], [9.862, 5.095, 24.526], [0.739, 1.007, 15.328], [5.343, 8.272, 22.367], [7.32, 6.727, 22.149], [7.994, 8.954, 21.196], [3.888, 6.647, 23.866], [4.254, 10.405, 23.052], [7.856, 6.557, 15.084], [7.299, 0.391, 19.721], [8.654, 4.847, 19.384], [6.045, 8.666, 19.694], [7.353, 4.541, 20.912], [0.634, 10.154, 24.079], [0.393, 1.901, 12.849], [2.761, 0.337, 17.934], [4.663, 5.794, 19.006], [3.949, 4.138, 18.95], [4.389, 0.132, 20.272], [0.721, 9.939, 12.876], [2.293, 3.616, 18.711], [8.05, 6.713, 16.688], [8.137, 1.146, 17.137], [10.219, 8.713, 14.489], [6.253, 5.824, 13.484], [9.512, 10.092, 16.189], [5.373, 10.421, 14.253], [9.822, 10.375, 18.906], [8.516, 8.349, 17.27], [4.922, 5.399, 15.491], [1.77, 6.877, 14.302], [4.166, 10.088, 18.626], [0.352, 2.762, 14.507], [1.489, 8.847, 16.269], [9.075, 4.607, 12.283], [4.504, 8.292, 15.587]]}, "structure_after_r2SCAN": {"cell_angstrom": [10.5, 10.5, 30.0], "elements": "O O Si Si Si O O O Si O O Si O O Si O Si O Si Si O O O O O Si O Si O O O O Si O Si Si O O Si O O O O Si O O O O O O Si O O Si O O O O O O Si O Si O Si Si O O O Si Si O O O O O O O Hf O O Hf O Hf O Hf Hf O Hf O Hf Hf O O Hf O O O Hf O O O O O O Hf O O Hf O O Hf O O Hf O Hf O Hf O Hf Hf Hf O Hf O Hf O O O Hf O O O O O O O O O Hf O O Hf O O O V O Ca O V O O Ca Ca O O O O O V V O Ca O", "tags": "1110001110011001101110100001111000000010001001111010111100111110101110002211112111212211122112112221222112211121111121111221221112121211221111121111111111111111111111", "positions_angstrom": [[5.324, 9.578, 11.175], [9.842, 0.471, 10.937], [1.775, 7.138, 10.982], [5.177, 0.056, 7.11], [10.236, 8.836, 7.495], [8.065, 0.122, 8.809], [9.356, 2.669, 14.923], [3.647, 0.719, 10.505], [5.118, 1.257, 14.318], [1.141, 4.42, 7.889], [4.697, 5.555, 5.929], [1.79, 5.28, 13.433], [7.046, 3.662, 12.63], [2.021, 5.082, 5.524], [1.091, 3.98, 6.323], [3.332, 7.682, 10.764], [4.462, 8.807, 14.195], [6.965, 6.523, 7.072], [9.047, 9.943, 9.924], [4.548, 4.109, 9.445], [1.192, 6.495, 9.591], [5.476, 10.496, 8.672], [8.205, 6.719, 9.497], [4.266, 1.364, 6.71], [8.49, 2.088, 7.08], [3.159, 6.142, 6.055], [2.283, 10.496, 5.739], [5.217, 0.373, 10.231], [1.804, 5.781, 11.924], [1.487, 2.141, 10.495], [5.958, 7.205, 10.639], [9.384, 10.019, 6.699], [2.674, 8.983, 6.253], [4.204, 9.258, 6.83], [2.622, 1.268, 6.723], [8.585, 3.684, 6.736], [8.774, 4.814, 7.916], [2.877, 6.382, 7.642], [2.74, 1.692, 9.609], [6.706, 0.15, 6.503], [2.934, 7.616, 5.371], [1.292, 8.655, 7.084], [0.586, 5.346, 18.971], [8.154, 0.487, 7.23], [1.854, 2.555, 6.144], [8.158, 8.933, 10.84], [3.227, 4.981, 9.704], [6.252, 1.942, 15.247], [5.225, 3.93, 10.898], [9.471, 7.399, 7.303], [5.974, 2.8, 11.823], [7.084, 4.106, 6.145], [7.91, 6.58, 12.171], [0.026, 1.971, 11.2], [6.227, 1.539, 10.78], [4.818, 7.798, 12.948], [10.009, 3.853, 5.89], [5.543, 4.683, 8.292], [0.457, 4.334, 13.696], [0.888, 8.27, 11.585], [7.596, 7.38, 10.833], [1.431, 3.236, 15.869], [0.809, 7.532, 15.265], [2.164, 1.002, 8.282], [4.78, 8.073, 11.304], [2.068, 5.464, 8.705], [9.586, 3.164, 10.899], [3.843, 2.724, 9.002], [4.98, 2.078, 12.94], [8.352, 6.4, 7.935], [6.032, 5.204, 6.819], [10.206, 9.215, 9.076], [9.315, 2.624, 23.021], [1.809, 9.485, 22.402], [6.73, 1.226, 21.987], [7.979, 6.166, 19.541], [2.778, 7.534, 20.873], [0.168, 6.374, 16.222], [3.252, 7.885, 22.851], [9.039, 4.767, 17.34], [9.668, 0.946, 21.024], [2.39, -0.085, 15.874], [9.894, 7.968, 24.666], [5.899, 3.036, 21.907], [1.84, 0.89, 24.327], [3.021, 0.848, 22.664], [4.566, 6.474, 16.908], [4.955, 4.976, 21.819], [3.562, 3.718, 15.617], [4.069, 2.667, 22.817], [8.626, 0.705, 22.816], [0.471, 9.878, 20.786], [10.153, 2.686, 18.988], [6.75, 4.041, 23.561], [6.13, 9.487, 21.45], [3.708, 1.532, 15.179], [9.706, 6.318, 22.78], [7.152, 7.031, 24.592], [5.877, 5.905, 23.64], [4.738, 3.047, 17.431], [9.82, 9.46, 22.526], [1.444, 2.84, 22.527], [1.921, 7.936, 24.481], [4.018, 8.15, 18.087], [2.968, 9.464, 14.176], [0.566, 6.211, 24.241], [1.663, 6.1, 22.542], [1.867, 0.994, 20.823], [8.38, 8.311, 19.388], [4.776, 2.771, 20.104], [1.832, 4.315, 24.55], [6.476, 1.7, 17.178], [7.498, 2.709, 18.648], [5.455, 0.062, 17.628], [8.761, 1.062, 19.082], [-0.073, 7.906, 20.303], [8.659, 4.528, 22.782], [6.537, 6.205, 17.267], [1.117, 2.947, 20.433], [3.033, 4.328, 13.817], [1.22, 6.361, 20.6], [2.963, 4.461, 22.842], [0.452, 2.673, 24.221], [2.409, 4.492, 20.827], [8.322, 7.828, 23.187], [9.836, 0.708, 24.509], [0.756, 4.765, 17.136], [10.054, 4.333, 21.071], [2.825, 5.23, 16.88], [7.319, 9.621, 23.185], [6.104, 6.252, 20.494], [9.856, 4.499, 24.562], [0.754, 0.758, 15.249], [5.336, 7.676, 22.404], [7.33, 6.115, 22.2], [7.914, 8.31, 21.285], [3.882, 6.051, 23.902], [4.247, 9.809, 23.089], [7.984, 6.114, 15.1], [7.435, -0.271, 19.779], [8.781, 4.277, 19.403], [6.117, 8.041, 19.727], [7.477, 3.9, 20.964], [0.628, 9.558, 24.115], [0.419, 1.766, 12.834], [2.838, 0.049, 17.877], [4.715, 5.337, 19.004], [4.032, 3.672, 18.919], [4.461, -0.38, 20.242], [0.508, 9.807, 12.922], [2.382, 3.178, 18.711], [8.149, 6.236, 16.716], [8.2, 0.696, 17.154], [10.212, 8.427, 14.518], [6.217, 5.712, 13.533], [9.648, 9.677, 16.374], [5.408, 10.158, 14.184], [9.976, 9.92, 18.873], [8.589, 7.859, 17.339], [4.99, 5.07, 15.466], [1.83, 6.649, 14.345], [4.224, 9.766, 18.564], [0.358, 2.557, 14.48], [1.503, 8.644, 16.276], [9.061, 4.673, 12.291], [4.71, 7.897, 15.497]]}, "run_times": ["melt and quench of 2 cells with the learned potential PET-MAD, 64 runs (166 atoms): 2,355 to 5,177 s each on 4 vCPUs (AMD EPYC, Intel Xeon).", "r²SCAN relaxation, 128 runs (166 atoms): 123 to 894 s each on 16 vCPUs (AMD EPYC, Intel Xeon).", "HSE06 single point, 4 runs (166 atoms): 862 to 1,132 s each on 16 vCPUs (Intel Xeon)."]}